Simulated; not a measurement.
{"formula": "CoAl2S4", "space_group": "Fd-3m", "property": "relaxed structure and formation energy", "method": {"name": "r²SCAN", "program": "dft", "known_error": "On compounds other than oxides and halides in our tests, it missed measured formation enthalpies by 0.06 eV per atom and volumes by 1.6% on average. Its competing phases and elements may have used any of our builds. Put on one zero, their energies agreed within 0.13 meV per atom in nine of ten, but about one magnetic run in fifty ended in another state."}, "notes": ["A learned potential took the relaxation's first steps, and DFT finished it. No distortion of lower symmetry was looked for, except any that an order of spins or orbitals brings, so the crystal may be unstable against one.", "The hull is built from a list of measured and predicted phases of these elements, in the same method. Most of those were relaxed by a learned potential and then loosely by DFT, which in a few left the potential's cell as it was.", "In our tests the cohesive energies of 22 transition metals missed by 0.4 eV per atom on average, and a compound carries its elements' errors in proportion.", "The formation energy is relative to ferromagnetic fcc Co (lower in r²SCAN than its usual form), fcc Al and orthorhombic S₈.", "Our list of phases has no other structure of this formula, so none was compared.", "Its gap is called direct or indirect in the zone of the magnetic cell, which is twice as large as the crystal's primitive cell and folds its bands.", "r²SCAN can choose the wrong magnetic order, or give one to a crystal that really has none."], "caution": "Some of these results are doubtful; see the notes after them.", "values": {"formation_energy_eV_per_atom": -1.05, "energy_above_hull_meV_per_atom": 0, "cohesive_energy_eV_per_atom": 4.44, "band_gap_eV": 1.21, "gap_is_direct": false, "least_direct_gap_eV": 1.27, "density_g_per_cm3": 3.23, "volume_Å3_per_atom": 17.69, "magnetic_order": "antiferromagnetic", "kind_of_order_is_decided_in_this_method": true, "net_moment_μB_per_formula_unit": 0.0, "dimensions_of_bonding": 3, "is_polar": false, "nearest_neighbours_Å": {"Co–S": 2.3, "Al–S": 2.41}, "neighbours": {"Co": "4 S at 2.30 Å [CoS₄ tetrahedron]", "Al": "6 S at 2.41 Å [AlS₆ octahedron, angles 86 to 94°]", "S": "1 Co at 2.30 Å and 3 Al at 2.41 Å"}, "shortest_distances_of_other_pairs_Å": {"Al–Al": 3.52}, "lowest_mixture_of_other_formulas": [{"formula": "Al2S3", "space_group": "I4_1/amd", "share_of_atoms": 0.714, "formation_energy_eV_per_atom": -1.244, "structure_is_from": "the Materials Project"}, {"formula": "CoS", "space_group": "F-43m", "share_of_atoms": 0.286, "formation_energy_eV_per_atom": -0.51, "structure_is_from": "our own calculations"}], "energy_above_that_mixture_meV_per_atom": -16}, "structure": {"origin_choice": 2, "cell": {"a": 9.968}, "sites": [["Co", "8a", 0.125, 0.125, 0.125], ["Al", "16d", 0.5, 0.5, 0.5], ["S", "32e", 0.2582, 0.2582, 0.2582]], "relaxed_in": "r²SCAN", "before_relaxation": {"source": "a guess, made by putting other elements into another crystal's structure, and relaxing or resizing it with learned potentials", "space_group": "Fd-3m", "origin_choice": 2, "cell": {"a": 10.007}, "sites": [["Co", "8a", 0.125, 0.125, 0.125], ["Al", "16d", 0.5, 0.5, 0.5], ["S", "32e", 0.2585, 0.2585, 0.2585]]}}, "notes_on_the_results": {"notes": ["Through its 4 S, Co shares corners with 12 Al. Through its 6 S, Al shares edges with 6 Al, and corners with 6 Co.", "The relaxed crystal is itself among the listed phases, one built by analogy with a form of MnAl₂S₄.", "Without a U, the gap in r²SCAN of a compound with moments on an open d shell can be several times too narrow."]}, "run_times": {"relaxation_and_ground_state": ["The learned potential PET-OMat, first guess at the structure, which DFT may not use (14 atoms): 12 s on 4 vCPUs (AMD EPYC).", "r²SCAN single point (14 atoms, 4×4×4 k-mesh, spin-polarised): 10 s on 4 vCPUs (AMD EPYC).", "r²SCAN relaxation (14 atoms, 4×4×4 k-mesh, spin-polarised, 5 steps): 16 s on 4 vCPUs (AMD EPYC).", "r²SCAN single point, 6 runs: from 6 s (14 atoms, 4×4×4 k-mesh, light settings) to 19 s (28 atoms, 32 k-points, spin-polarised, light settings) on 4 vCPUs, summing to 69 s.", "r²SCAN single point, 2 runs (28 atoms, spin-polarised): 8 s (32 k-points, light settings) and 16 s (96 k-points) on 16 vCPUs (AMD EPYC).", "r²SCAN single point with band energies, 3 runs (28 atoms, 96 k-points, spin-polarised): from 15 s (bands at 7 k-points) to 31 s (bands at 52 k-points) on 16 vCPUs (AMD EPYC), summing to 65 s.", "Together these used 31 vCPU-minutes."]}}